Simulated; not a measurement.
{"formula": "As2Te2Se", "space_group": "R-3m", "property": "one free layer's structure and bands, and the energy to peel it off the crystal", "method": {"name": "r²SCAN+rVV10, with HSE06 for the gap that is marked so", "program": "dft", "known_error": "In our tests its exfoliation energies lay within the wide scatter of measurements for three crystals and 35% under the one measurement for a fourth, the gaps of 11 monolayers were on average a fifth narrower than tunnelling spectra give on a substrate (which itself narrows them), and the ionisation energies of three dichalcogenides were within 0.15 eV of the usual values on a substrate, so that with the narrow gaps their affinities came out 0.4 to 0.6 eV too large, while wide-gap BN's ionisation energy was 1.5 eV too small. Those tests were all without HSE06."}, "notes": ["Here k is in the reciprocal vectors of the layer's cell.", "The layer's other figures leave out spin–orbit coupling.", "The shortest contact between the crystal's layers is Te–Te.", "The layer was relaxed with about 14 Å of vacuum between its images, keeping its symmetry, and wasn't tested for distortions or unstable vibrations. Its cell is converged to about 0.3% by its stress, with any steps made between relaxations in fixed cells.", "The space group and the ground state are the bulk crystal's, as are the sizes of the errors in the later notes, though their warnings about the method hold for the layer too.", "The remaining notes are on the crystal's structure and ground state.", "Without spin–orbit coupling, a narrow gap in r²SCAN+rVV10 of a compound of Sb, Te, Hg or Tl can be too wide as well as too narrow.", "With spin–orbit coupling a gap in r²SCAN+rVV10 is usually too narrow, so it needn't be nearer the real one than the gap without."], "caution": "Some of these results are doubtful; see the notes after them.", "values": {"exfoliation_energy_meV_per_Å2": 21.0, "exfoliation_energy_meV_per_atom": 57, "layer_band_gap_eV": 0.97, "layer_gap_is_direct": null, "layer_least_direct_gap_eV": 1.03, "layer_least_direct_gap_at": "a point 0.2 of the way from Γ to M", "layer_band_gap_hse06_eV": 1.2, "layer_band_gap_with_spin_orbit_eV": 0.8, "layer_ionisation_energy_eV": 5.03, "layer_electron_affinity_eV": 4.06, "layer_magnetic_order": "none", "layer_thickness_between_outermost_nuclei_Å": 6.59, "layer_strain_when_freed_percent": -0.3, "layer_spacing_in_the_crystal_Å": 9.85, "shortest_contact_between_layers_Å": 3.99}, "structure": {"free_layer": {"layer_group_in_its_standard_setting": "p-3m1", "cell": {"a": 3.941, "b": 3.941, "gamma": 120.0}, "columns": ["element", "x", "y", "height_Å"], "atoms": [["As", 0.6667, 0.3333, -1.681], ["As", 0.3333, 0.6667, 1.681], ["Te", 0.3333, 0.6667, -3.297], ["Te", 0.6667, 0.3333, 3.297], ["Se", 0.0, 0.0, 0.0]], "relaxed_in": "r²SCAN+rVV10"}, "bulk_crystal": {"cell": {"a": 3.954, "c": 29.546}, "sites": [["As", "6c", 0, 0, 0.3898], ["Te", "6c", 0, 0, 0.2221], ["Se", "3a", 0, 0, 0]], "relaxed_in": "r²SCAN+rVV10", "starting_structure": "a calculated one, made by putting other elements into a structure from the Materials Project or the Crystallography Open Database and relaxing it with the learned potential PET-OMat"}}, "ground_state": {"method": "r²SCAN+rVV10", "program": "dft", "energy_above_hull_meV_per_atom": 1, "magnetic_order": "none"}, "notes_on_the_results": {"notes": ["The layer's gap comes out indirect, with its valence top at a point near k = (0.18, 0.06) and its conduction bottom at Γ, but by under 0.1 eV, too little for the method to settle.", "In HSE06, by the DFT code, at the same positions and without spin–orbit coupling, the layer's gap is 1.20 eV, direct or nearly so. The crystal's gap in HSE06 is 0.82 eV.", "In the DFT code's r²SCAN+rVV10, the layer's gap is 0.80 eV with spin–orbit coupling and 0.97 eV without."]}, "run_times": {"this_property": ["r²SCAN+rVV10 single point, 8 runs (5 atoms): from 5 s (36 k-points, cell with vacuum) to 25 s (256 k-points) on 4 vCPUs, summing to 1.7 min.", "r²SCAN+rVV10 relaxation in a fixed cell, 3 runs (5 atoms, 64 k-points, cell with vacuum, 3 steps): 14 to 18 s each on 4 vCPUs (AMD EPYC), summing to 47 s.", "r²SCAN+rVV10 single point with band energies, 6 runs (5 atoms, 36 k-points, cell with vacuum): from 7 s (bands at 36 k-points) to 21 s (bands at 77 k-points) on 4 vCPUs, summing to 71 s.", "HSE06 single point with band energies, 2 runs (5 atoms): 83 s (121 k-points, bands at 9 k-points) and 4.1 min (98 k-points, bands at 6 k-points, cell with vacuum) on 16 vCPUs (AMD EPYC).", "r²SCAN+rVV10+SOC single point with band energies (5 atoms, 25 k-points, bands at 12 k-points, cell with vacuum): 26 s on 4 vCPUs (AMD EPYC).", "r²SCAN+rVV10+SOC single point with band energies (5 atoms, 25 k-points, with a search for the band edges, cell with vacuum): 58 s on 16 vCPUs (Intel Xeon).", "Together these used 2.0 vCPU-hours."]}}